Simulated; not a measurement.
{"formula": "Ca6CuSb2", "space_group": "P-62m", "property": "plasma frequency and Fermi velocity", "method": {"name": "r²SCAN+rVV10", "program": "The DFT code and BoltzTraP2 26.3.1", "known_error": "In our tests on 28 metals, its plasma frequencies missed the measured ones by 13% in the median and were mostly too high, most of all in the magnets Fe and FeSn, at 1.7 and 2.6 times the measured."}, "notes": ["BoltzTraP2 interpolated the bands from 1092 irreducible k-points. The sums over the Fermi surface are at 300 K, without spin–orbit coupling. The plasma frequency is Drude's, unscreened. All electrons are taken to have one mean free path λ, which isn't calculated. Correlations that make electrons heavier are left out."], "caution": "Some of these results are doubtful; see the notes after them.", "structure": {"cell": {"a": 8.281, "c": 4.541}, "sites": [["Ca", "3f", 0.4116, 0, 0], ["Ca", "3g", 0.7536, 0, 0.5], ["Cu", "1a", 0, 0, 0], ["Sb", "2d", "1/3", "2/3", 0.5]], "relaxed_in": "r²SCAN+rVV10", "starting_structure": "a calculated one from the Alexandria database"}, "values": {"plasma_frequency_eV": 1.61, "rms_fermi_velocity_1e5_m_per_s": 5.06, "resistivity_times_mean_free_path_1e-16_ohm_m2": 103, "lowest_plasma_frequency_eV": 0.39, "highest_plasma_frequency_eV": 2.74, "resistivity_times_mean_free_path_along_best_axis_1e-16_ohm_m2": 37.7, "resistivity_times_mean_free_path_along_worst_axis_1e-16_ohm_m2": 811}, "ground_state": {"method": "r²SCAN+rVV10", "program": "dft", "energy_above_hull_meV_per_atom": 48, "magnetic_order": "none"}, "notes_on_the_results": {"notes": ["The plasma frequency is 0.39 eV in the ab plane and 2.74 along c, with a root mean square of 1.61. On their own k-mesh, these sums have 0.12 states per eV and atom at the Fermi level.", "The resistivity times λ is 811 × 10⁻¹⁶ Ω m² in the ab plane and 37.7 along c, with a harmonic mean of 103.", "Its free electrons move almost only along one direction. Such a metal often opens a gap by a Peierls distortion, which needs a larger cell or less symmetry than the relaxation allows."]}, "run_times": {"this_property": ["r²SCAN+rVV10 single point with band energies, 9 runs (9 atoms, 225 k-points): from 10 s (bands at 42 k-points) to 47 s (bands at 1,092 k-points) on 16 vCPUs (AMD EPYC), summing to 3.1 min.", "BoltzTraP2, band interpolation and Boltzmann transport, 5 runs (9 atoms, 5 bands): from 2 s (42 irreducible k-points) to 16 s (1,092 irreducible k-points) on 4 vCPUs, summing to 27 s.", "Together these used 52 vCPU-minutes."]}}